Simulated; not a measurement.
{"formula": "MgCo3P8O24", "space_group": "C2", "property": "orbital make-up of the electronic states", "method": {"name": "r²SCAN+U (U = 2.3 eV on Co), with Löwdin's projections of the states", "program": "our DFT code", "known_error": "In our tests on eleven compounds of Cr to Ni, VASP's U, which acts on other orbitals than our DFT code's, gave the d states 1 to 9 points more of the valence edge, in one made the lowest empty state another band's, and moved the d states' centre up by up to 0.4 eV and the anion's p down by up to 0.6 in the five where those were compared, while another choice of orbitals often changes a share by 10 to 60% of itself."}, "notes": ["Our DFT code projects the states on free atoms' orbitals, made orthogonal by Löwdin's method, and our own script averages over energy, so counts and shares are approximate.", "A shell's centre is the mean energy of the middle 80% of its filled states, over all its element's atoms, and its marks are the means around their 10% and 90% points. Its count includes its share of the bonds, so a formally empty shell has one too.", "Energies are from the valence-band top, and states are counted down to −12 eV. A shell may have gaps between its marks, so its centre is a mean and needn't be a level. Weight in a distant band can pull a mark far out, and the centre too.", "The U lowers the filled states of the shell that it acts on and raises the empty ones, so these figures depend on its size.", "The shares of the highest filled and the lowest empty state are means over any states that are degenerate with them. Those within 0.3 eV can differ, since a flatter band nearby can outweigh that state.", "The rest of the states lies in shells that aren't named, such as most elements' outer s, or in no orbital, as between the atoms. Most metals' empty p shells aren't projected on, so their neighbours' counts and shares take in part of that weight.", "The remaining notes are on the crystal's structure and ground state.", "In our tests on oxides, the gap in r²SCAN with a U missed measured ones by 0.5 eV on average, and was about as often too wide as too narrow.", "r²SCAN+U can choose the wrong magnetic order, or give one to a crystal that really has none."], "caution": "Some of these results are doubtful; see the notes after them.", "structure": {"cell": {"a": 11.792, "b": 8.285, "c": 10.01, "beta": 119.03}, "sites": [["Mg", "2a", 0, 0.0053, 0], ["Co", "2b", 0, 0.8988, 0.5], ["Co", "4c", 0.2494, 0.203, 0.2497], ["P", "4c", 0.0089, 0.6919, 0.2272], ["P", "4c", 0.0099, 0.2155, 0.7281], ["P", "4c", 0.1963, 0.4629, 0.4457], ["P", "4c", 0.1976, 0.4446, 0.9469], ["O", "4c", 0.0288, 0.834, 0.1539], ["O", "4c", 0.0312, 0.0748, 0.6544], ["O", "4c", 0.0462, 0.193, 0.1659], ["O", "4c", 0.0476, 0.7113, 0.6666], ["O", "4c", 0.0757, 0.346, 0.3997], ["O", "4c", 0.0773, 0.5623, 0.9013], ["O", "4c", 0.1438, 0.5989, 0.316], ["O", "4c", 0.1447, 0.309, 0.8171], ["O", "4c", 0.1993, 0.0329, 0.0716], ["O", "4c", 0.2016, 0.8726, 0.5733], ["O", "4c", 0.2332, 0.3763, 0.0979], ["O", "4c", 0.233, 0.5307, 0.5971]], "relaxed_in": "r²SCAN+U (U = 2.3 eV on Co)", "starting_structure": "a guess, made by putting other elements into another crystal's structure, and relaxing or resizing it with learned potentials"}, "values": {"filled_shells": {"Co 3d": {"electrons_per_atom": 7.2, "centre_eV": -2.15, "lower_mark_eV": -5.3, "upper_mark_eV": -0.1}, "P 3p": {"electrons_per_atom": 1.1, "centre_eV": -6.57, "lower_mark_eV": -10.5, "upper_mark_eV": -2.6}, "O 2p": {"electrons_per_atom": 5.0, "centre_eV": -3.93, "lower_mark_eV": -7.8, "upper_mark_eV": -1.5}}, "shares_within_0.3_eV_of_the_valence_band_top_percent": {"Co 3d": 80, "O 2p": 18, "P 3p": 1, "the rest": 1}, "shares_within_0.3_eV_of_the_conduction_band_bottom_percent": {"Co 3d": 95, "O 2p": 3, "P 3p": 1, "the rest": 2}, "shares_of_the_highest_filled_state_percent": {"Co 3d": 75, "O 2p": 23, "P 3p": 1, "the rest": 1}, "shares_of_the_lowest_empty_state_percent": {"Co 3d": 94, "O 2p": 3, "P 3p": 1, "the rest": 2}}, "ground_state": {"method": "r²SCAN+U", "program": "our DFT code", "energy_above_hull_meV_per_atom": 0, "magnetic_order": "antiferromagnetic"}, "notes_on_the_results": {"notes": ["What a shell has below the lowest energy that is counted, as in the 2s bands of N, O and F, is left out, so its count can be short. That limit may run through a band here, so the marks and centres of P 3p may depend on it.", "The remaining notes are on the crystal's structure and ground state.", "The electrons with a U may settle in several states, and this is the lowest that a search found in this cell."]}, "run_times": {"this_property": ["Our DFT code, r²SCAN+U single point with density of states (72 atoms, 3×3×3 k-mesh, 252-point k-mesh for the density of states, spin-polarised): 19 min on 16 vCPUs (AMD EPYC)."]}}